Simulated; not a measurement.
{"formula": "HoN", "space_group": "Fm-3m", "property": "relaxed structure and ground state", "method": {"name": "optB86b-vdW", "program": "VASP 6.6.1", "in_general": "The crystal is relaxed with density functional theory in VASP, a plane-wave PAW code, using optB86b-vdW, a nonlocal van der Waals functional, with spin. DFT starts from a learned potential's guess (PET-MAD or PET-OMat) where that lies near the starting structure, and from the starting structure too where the guess goes far. A few collinear magnetic orders are tried wherever a moment survives, and the relaxation keeps the starting symmetry unless such an order lowers it. All this is at 0 K, for perfectly ordered crystals, without zero-point energy, spin–orbit coupling or a Hubbard U. VASP gives the energies, forces and stresses, and our own optimiser moves the atoms and the cell, with the stress corrected for the finite cutoff.", "caveats": ["Holding 4f in the core can leave false steps in formation energy against La and Lu, which keep it in the valence. We haven't measured them in optB86b-vdW. A frozen 4f shell overstates the lanthanides' contraction. In our r²SCAN tests against measured cells, insulators' volumes were typically 2% too large with Pr or Nd and 1 to 2% too small with Dy to Tm, against 0.5% too large with Y, La or Lu.", "Our PAW files hold the 4f electrons of Ho in the core, as those of a trivalent ion, so its 4f moments and levels are left out unless a method treats that shell by name."]}, "notes": ["Ho is calculated as trivalent, with its 4f electrons held in the core, so their moment and levels are left out.", "Holding 4f in the core can leave false steps in formation energy against La and Lu, which keep it in the valence. We haven't measured them in optB86b-vdW. A frozen 4f shell overstates the lanthanides' contraction. In our r²SCAN tests against measured cells, insulators' volumes were typically 2% too large with Pr or Nd and 1 to 2% too small with Dy to Tm, against 0.5% too large with Y, La or Lu."], "structure": {"cell": {"a": 4.848}, "sites": [["Ho", "4a", 0, 0, 0], ["N", "4b", 0.5, 0.5, 0.5]], "relaxed_in": "optB86b-vdW", "starting_structure": "a measured one from the Crystallography Open Database", "before_relaxation": {"space_group": "Fm-3m", "cell": {"a": 4.87}, "sites": [["Ho", "4a", 0, 0, 0], ["N", "4b", 0.5, 0.5, 0.5]]}}, "values": {"volume_Å3_per_atom": 14.24, "density_g_per_cm3": 10.43, "formation_energy_eV_per_atom": -1.964, "band_gap_eV": 0.0, "magnetic_order_without_4f_moments": "none"}, "measured": ["Measured at an unlisted temperature: a = 4.870 Å (Child et al., Physical Review 131, 922, 1963; COD 1537714). The relaxed volume is 1.4% smaller."], "notes_on_the_results": {"notes": ["Relaxed HoN: space group Fm-3m, 2 atoms in the primitive cell, 14.24 Å³ per atom, 10.43 g/cm³", "Neighbours: Ho has 6 N at 2.42 Å and 12 Ho at 3.43 Å [HoN₆ octahedron]. N has 6 Ho at 2.42 Å.", "Formation energy: −1.964 eV per atom, from hcp Ho (space group P6_3/mmc) and N₂ molecules.", "Magnetism: no moments. No lower state came from starting with parallel spins. Ho's 4f moment is left out, since its 4f electrons are held in the core.", "Band gap (optB86b-vdW): none, or under 0.05 eV, as the valence and conduction bands touch or nearly do. The density of states at the Fermi level, averaged over about 0.1 eV, is under 0.02 per eV per atom."]}, "run_times": {"this_calculation": ["VASP, optB86b-vdW single point, 3 runs (2 atoms, light settings): from 10 s (6×6×6 k-mesh, spin-polarised) to 17 s (11×11×11 k-mesh, spin-polarised) on 16 vCPUs, summing to 38 s.", "The learned potential PET-OMat, finite-difference Hessian to precondition DFT's relaxation, 2 runs (2 atoms): 7 to 8 s each on 4 vCPUs (AMD EPYC).", "VASP, optB86b-vdW relaxation, 2 runs (2 atoms, 3 steps): 28 s (12×12×12 k-mesh) and 39 s (16×16×16 k-mesh) on 16 vCPUs.", "VASP, optB86b-vdW single point with band energies (2 atoms, 12×12×12 k-mesh, bands at 543 k-points): 37 s on 16 vCPUs (Intel Xeon).", "Together these used 39 vCPU-minutes."]}}